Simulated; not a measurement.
{"formula": "SmAu2Al2", "space_group": "P4/nmm", "property": "surface energy and work function", "of": {"face": "(1 1 2)", "termination": "AuAl, with Sm2Au2Al2 at 0.63 Å beneath it as cut"}, "method": {"name": "r²SCAN on a slab", "program": "our DFT code", "known_error": "In our r²SCAN tests, work functions were 0.2 eV too low on average and up to 0.7 (37 faces of 16 crystals), and five elements' mean surface energies within 21% of measurement; compounds' are untested."}, "notes": ["The surface stress is rough: in our test on one face of a metal, it went from 0.8 to 1.9 N/m with the mesh and the thickness.", "The cut breaks 10.7 Au–Al (2.57 to 2.58 Å), 10.7 Sm–Al (3.32 to 3.41 Å), 10.7 Sm–Au (3.32 to 3.40 Å), 2.7 Al–Al (3.08 Å) and 2.7 Au–Au (3.08 Å) bonds per nm², for the two new faces together.", "The slab is bare and stoichiometric. A learned potential (PET-OMat) chose its cut and starting positions, from which r²SCAN relaxed it. A reconstruction may have been missed, and no other thickness was tried.", "The values leave out spin–orbit coupling.", "The remaining notes are on the crystal's structure and ground state.", "Sm is calculated as trivalent, with its 4f electrons held in the core, so their moment and levels are left out. Its PAW file is pslibrary's, regenerated with an added f projector that was set by agreement with VASP.", "The ground state's values with spin–orbit coupling are our DFT code's without it, plus the changes that VASP finds in r²SCAN, since our DFT code can't add it with our PAW files that hold 4f electrons in the core."], "values": {"surface_energy_J_per_m2": 1.24, "work_function_eV": 4.07, "tensile_surface_stress_averaged_over_directions_N_per_m": 1.0, "outer_atoms_move_out_from_slab_middle_A": {"Al": -0.03, "Au": -0.34}}, "structure": {"origin_choice": 2, "cell": {"a": 4.357, "c": 10.449}, "sites": [["Sm", "2c", 0.25, 0.25, 0.2492], ["Au", "2a", 0.75, 0.25, 0], ["Au", "2c", 0.25, 0.25, 0.6316], ["Al", "2b", 0.75, 0.25, 0.5], ["Al", "2c", 0.25, 0.25, 0.8688]], "relaxed_in": "r²SCAN", "starting_structure": "a calculated one from the Materials Project", "slab": {"atoms": 40, "thickness_A": 10.6, "surface_cell": {"a": 6.16, "b": 12.13, "gamma": 90.0}}}, "ground_state": {"method": "r²SCAN", "program": "our DFT code", "energy_above_hull_meV_per_atom": 0, "magnetic_order_without_4f_moments": "none"}, "run_times": {"this_property": ["The learned potential PET-OMat, first guess at the structure, which DFT may not use (10 atoms): 14 s on 4 vCPUs (AMD EPYC).", "The learned potential PET-OMat, screening and relaxations of candidate slabs, 3 runs (at most 112 atoms): from 30 s (1 face) to 7.2 min (13 faces) on 16 vCPUs, summing to 8.2 min.", "Our DFT code, r²SCAN relaxation in a fixed cell, 4 runs (cell with vacuum): from 19 s (20 atoms, 81 k-points, 4 steps) to 48 s (40 atoms, 18 k-points, 7 steps) on 16 vCPUs (AMD EPYC), summing to 2.1 min.", "Our DFT code, r²SCAN single point, 7 runs: from 9 s (10 atoms, 1,183 k-points) to 46 s (40 atoms, 45 k-points, cell with vacuum) on 16 vCPUs (AMD EPYC), summing to 2.8 min.", "Together these used 3.5 vCPU-hours.", "These runs were for 4 cuts of its faces together."]}}